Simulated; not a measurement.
{"formula": "K3AlS3", "space_group": "C2/m", "property": "effective masses", "method": {"name": "r²SCAN+rVV10 without spin–orbit coupling or phonons, as the bare bands' conductivity masses, averaged over each edge's carriers at 300 K", "program": "The DFT code and BoltzTraP2 26.3.1", "known_error": "We have no test on bands as narrow as its holes', whose masses depend strongly on the functional, and whose real carriers often hop as small polarons, while in our tests the electrons' masses of 12 semiconductors were 8% off HSE06's."}, "notes": ["A carrier's mass is the harmonic mean over directions.", "The distance to the next band is the least at one k-point, among the states within 0.1 eV of the edge.", "A density-of-states mass gives the effective density of states at 300 K, and can lie under the conductivity mass where a band isn't parabolic.", "Coordinates of k are in the reciprocal axes of the conventional cell.", "The remaining notes are on the crystal's structure and ground state.", "The gap in r²SCAN+rVV10 is typically 20 to 30% too narrow, by our tests."], "caution": "The crystal's structure or ground state is in some doubt; see the notes after the results.", "values": {"electron_mass_mₑ": 0.4, "electron_masses_by_direction_mₑ": {"at 11° from [10−1]": 0.38, "at 18° from [101]": 0.41, "along b": 0.42}, "electron_density_of_states_mass_mₑ": 0.39, "effective_density_of_conduction_states_at_300_K_per_cm3": 6.2e+18, "conduction_bottom_at": "Γ", "distance_to_the_next_conduction_band_eV": 1.31, "hole_mass_mₑ": 5.2, "hole_masses_by_direction_mₑ": {"along b": 3.1, "at 4° from the normal to the bc plane": 5.0, "at 4° from c": 17}, "hole_density_of_states_mass_mₑ": 4.6, "effective_density_of_valence_states_at_300_K_per_cm3": 2.5e+20, "valence_top_at": "zone-boundary point k = (0, 1, 0)", "distance_to_the_next_valence_band_eV": 0.04}, "structure": {"cell": {"a": 8.397, "b": 12.754, "c": 7.454, "beta": 102.19}, "sites": [["K", "4g", 0, 0.1796, 0], ["K", "4h", 0, 0.2527, 0.5], ["K", "4i", 0.39, 0, 0.1439], ["Al", "4i", 0.1662, 0, 0.6473], ["S", "4i", 0.1041, 0, 0.33], ["S", "8j", 0.2076, 0.3564, 0.2281]], "relaxed_in": "r²SCAN+rVV10", "starting_structure": "a calculated one, made by putting other elements into a structure from the Materials Project or the Crystallography Open Database and relaxing it with the learned potential PET-OMat"}, "ground_state": {"method": "r²SCAN+rVV10", "program": "dft", "energy_above_hull_meV_per_atom": 0, "magnetic_order": "none"}, "notes_on_the_results": {"notes": ["The remaining notes are on the crystal's structure and ground state.", "Learned potentials relaxed some other structures of this formula and put them higher, and DFT didn't calculate them, so one may still be lower."]}, "run_times": {"this_property": ["r²SCAN+rVV10 single point with band energies, 6 runs (14 atoms, 3×3×3 k-mesh): from 7 s (bands at 48 k-points) to 41 s (bands at 223 k-points) on 16 vCPUs (Intel Xeon), summing to 1.9 min.", "BoltzTraP2, band interpolation and Boltzmann transport (14 atoms, 7 bands, 564 irreducible k-points): 21 s on 4 vCPUs (AMD EPYC).", "Together these used 32 vCPU-minutes."]}}